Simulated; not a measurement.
{"formula": "Sr5Au2", "space_group": "C2/c", "property": "Mössbauer parameters", "of": {"nucleus": "197Au"}, "method": {"name": "r²SCAN", "program": "dft", "known_error": "Those of linear gold(I) were 11 to 38% too small, and those of square-planar gold(III) up to 1.9 mm/s off, most of all where the measured one is near zero."}, "notes": ["Spin–orbit coupling is left out, which can move the gradients at and beside Au. In our tests it moved some heavy elements' by next to nothing, and Bi's in Bi₂Se₃ by over half.", "Where the asymmetry is near 1, the signs and Vzz's axis say little.", "The line was fitted to shifts from −1.47 to +2.45 mm/s, so one outside that range may be further off."], "values": {"sites": {"Au": {"isomer_shift_mm_per_s": null, "quadrupole_splitting_mm_per_s": -1.21, "Vzz_1e21_V_per_m2": -10.1, "asymmetry": 0.9, "Vzz_axis": "at 88° to its shortest bond (to Sr)"}}}, "structure": {"cell": {"a": 18.3, "b": 7.403, "c": 8.189, "beta": 97.64}, "sites": [["Sr", "4e", 0, 0.0697, 0.25], ["Sr", "8f", 0.0937, 0.4067, 0.9156], ["Sr", "8f", 0.2144, 0.0793, 0.3158], ["Au", "8f", 0.112, 0.2052, 0.5837]], "relaxed_in": "r²SCAN", "starting_structure": "a calculated one, made by putting other elements into a structure from the Materials Project or the Crystallography Open Database and relaxing it with the learned potential PET-OMat"}, "ground_state": {"method": "r²SCAN", "program": "dft", "energy_above_hull_meV_per_atom": 0, "magnetic_order": "none", "kind_of_order_is_decided_in_this_method": false}, "notes_on_the_results": {"notes": ["The parameters are for atoms at rest. Velocities are for the γ ray of 77.3 keV. The splitting has the sign of eQVzz, for the ground level's tabulated quadrupole moment Q of +547 mb (Stone, IAEA, INDC(NDS)-0833, 2021).", "At Au the isomer shift comes out as +7.10 mm/s.", "By Löwdin's projections in the DFT code, Au's d orbitals hold 9.69 electrons, and dxy + dx²−y² − (dxz + dyz)/2 − dz² is −0.01, with z along the axis of Vzz. These counts move charge from anions to cations, so they compare only between sites with like neighbours, and to about 0.03 electron. A positive imbalance makes Vzz more positive, but uneven p orbitals, which aren't counted, often outweigh it.", "The isomer shift is against a source in Pt, from the density at the nucleus by a straight line that is fitted to the measured shifts of 12 sites. It misses those by nearly a fifth of their range, so the shift isn't given as a value."]}, "run_times": {"this_property": ["r²SCAN single point with electric field gradients (14 atoms, 384 k-points): 30 s on 16 vCPUs (Intel Xeon).", "r²SCAN single point with electric field gradients on a coarser k-mesh as a check (14 atoms, 192 k-points): 2.6 min on 4 vCPUs (Intel Xeon).", "r²SCAN single point (14 atoms, 192 k-points): 26 s on 16 vCPUs (AMD EPYC).", "Together these used 25 vCPU-minutes."]}}